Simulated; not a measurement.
{"formula": "La2IrGa10", "space_group": "I4/mmm", "property": "Mössbauer parameters", "of": {"nucleus": "193Ir"}, "method": {"name": "r²SCAN", "program": "dft", "known_error": "These runs use's own PAW data, which differ from the ground state's."}, "notes": ["Spin–orbit coupling is left out, which can move the gradients at and beside Ir. In our tests it moved some heavy elements' by next to nothing, and Bi's in Bi₂Se₃ by over half."], "structure": {"cell": {"a": 4.366, "c": 26.579}, "sites": [["La", "4e", 0, 0, 0.1423], ["Ir", "2a", 0, 0, 0], ["Ga", "4d", 0, 0.5, 0.25], ["Ga", "4e", 0, 0, 0.3026], ["Ga", "4e", 0, 0, 0.3943], ["Ga", "8g", 0, 0.5, 0.0496]], "relaxed_in": "r²SCAN", "starting_structure": "a guess, made by putting other elements into another crystal's structure, and relaxing or resizing it with learned potentials"}, "values": {"sites": {"Ir": {"isomer_shift_mm_per_s": -0.01, "quadrupole_splitting_mm_per_s": 0.83, "Vzz_1e21_V_per_m2": 5.39, "asymmetry": 0, "Vzz_axis": "along c"}}}, "ground_state": {"method": "r²SCAN", "program": "dft", "energy_above_hull_meV_per_atom": 0, "magnetic_order": "none"}, "notes_on_the_results": {"notes": ["The parameters are for atoms at rest. Velocities are for the γ ray of 73 keV. The splitting has the sign of eQVzz, for the ground level's tabulated quadrupole moment Q of +751 mb (Stone, IAEA, INDC(NDS)-0833, 2021).", "At Ir, a coarser mesh of k-points changes the quadrupole splitting by 0.11 mm/s.", "By Löwdin's projections in the DFT code, Ir's d orbitals hold 8.15 electrons, and dxy + dx²−y² − (dxz + dyz)/2 − dz² is −0.03, with z along the axis of Vzz. These counts move charge from anions to cations, so they compare only between sites with like neighbours, and to about 0.03 electron. A positive imbalance makes Vzz more positive, but uneven p orbitals, which aren't counted, often outweigh it.", "The isomer shift is against Ir metal, from the density at the nucleus by a straight line that is fitted to the measured shifts of 7 sites. So few sites make the known error itself unsure, and five of them are complex ions, which we calculated in salts of our own choice."]}, "run_times": {"this_property": ["r²SCAN single point with electric field gradients (13 atoms, 1,125 k-points): 78 s on 4 vCPUs (Intel Xeon).", "r²SCAN single point with electric field gradients on a coarser k-mesh as a check (13 atoms, 400 k-points): 44 s on 4 vCPUs (Intel Xeon).", "r²SCAN single point (13 atoms, 400 k-points): 35 s on 4 vCPUs (AMD EPYC).", "Together these used 10 vCPU-minutes."]}}